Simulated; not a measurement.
{"step": "cyclo[CH2CHCHCHCHCH]* → C6H6* + H*", "abbreviations": {"C6H6": "benzene, C6H6"}, "face": "C49-TiSi₂(021)", "about": "Part of a network of reactions for the thermal atomic layer deposition of TiSi2 on itself. The slab was cut from the crystal at rev-vdW-DF2's lattice (a = 3.537, b = 13.585, c = 3.572 Å), and is 8.6 Å thick, with its lowest 56% of atoms held and Si outermost. In rev-vdW-DF2 it had the lowest surface energy, by only 0.1%, of 34 endings of 9 low-index faces that aren't polar, each in its smallest cell, at chemical potentials midway between those of the film's equilibria with its two neighbouring solids. In rev-vdW-DF2's tests of this slab with Cl, CO and an adatom, a finer k-mesh than the energies' moved an energy of adsorption by up to 0.010 eV (0.7%), a wider cell (where the site was the same) by 0.01 eV (0.8%), and more held layers by 0.04 eV (3.3%), where the percentages are of those energies' mean size. By rev-vdW-DF2's static energies this ending would take up more Si even at the film's Si-poor limit, so a lone fragment here binds to a face that would probably be partly covered. The solid TiSi2 of a cycle's reactions is the usual form, against which this one's static energy is -0.015 eV an atom in rev-vdW-DF2. The film is taken to be this form of the crystal, though it may grow in another, or be amorphous.", "method": "Plane-wave PAW DFT in our DFT code. rev-vdW-DF2 made the structures and vibrations, from starts that learned potentials proposed, and r²SCAN+rVV10, optB88-vdW and RPBE are single points on those structures. optB88-vdW is close kin to rev-vdW-DF2, so their agreement shows little, and RPBE has no dispersion, so it binds large fragments too weakly. A star marks what is adsorbed. Each fragment is alone in its cell on a clean face, where a film that grows is crowded and rough. Energies are electronic, with no zero-point energy unless they say so. The slab is Ti30Si60, with its lowest 50 atoms held, in a cell of 1.36 nm² by 25 Å, with a dipole correction. Its k-mesh is 2×2 shifted for structures and 3×3 for energies, which are extrapolated from a Gaussian smearing of 0.2 eV. Each energy had a search for lower electronic states. rev-vdW-DF2's also tested for a magnet, and the other methods have spin only where it found one. Wavenumbers are with the slab held still, so by the reduced mass the stretch of a bond to one of its atoms is too low, by up to about half where that atom is much the lighter. Reactants and products are each at their lowest found, and apart, from runs that aren't among those timed here. Atoms count as bonded within 1.22 times the sum of their covalent radii plus 0.1 Å, and hollows of different stacking aren't told apart.", "search": "The learned potential PET-MAD began 18 scans and 40 guesses with the bonds half made, and refined the lowest, which it also tried at 24 other places. Another learned potential climbed from 32 copies of the lowest tops. DFT tried 4 of the lowest paths, and a lower one may exist. Moves between sites and conformers are taken to be faster than the step. One calculator jumped between all these structures, which is the likely cause of any warning on its trajectory's energy.", "known_errors": ["Against 15 barriers of small molecules on Ru, Rh, Ir and NiAl, derived from measurements (three are those of functionals that match molecular beams, one of them RPBE), the mean absolute error was 0.41 eV (46% of the mean size) in rev-vdW-DF2, 0.50 (55%) in r²SCAN+rVV10, 0.35 (39%) in optB88-vdW and 0.16 (18%) in RPBE. On average rev-vdW-DF2 put the 7 from the gas 0.56 eV (77%) too low, the 5 splittings on the surface 0.29 eV (31%) too low and the 3 recombinations 0.28 eV (22%) too high. In rev-vdW-DF2, 29 differences between them of over 0.2 eV (0.87 on average) were 58% off, and 86% had the right sign. So rev-vdW-DF2 missed our pass mark (0.2 eV and 25%, with differences under 50% off and 85% right in sign). RPBE met it. Trends between faces are barely tested. No measured case had a halogen, a precursor or a large ligand, or was on Mo or a silicide.", "A random 162 steps were searched again on PET-MAD alone, about three times as hard and from another seed. In rev-vdW-DF2 its top was over 0.1 eV lower (about 14% of a typical barrier) in 24, and that much higher in 11. Only 10 of the lower ones were converged saddles that lead to the products, and those were at most 0.5 eV lower.", "As a test of the program alone, VASP made r²SCAN+rVV10 single points on the same structures for 1099 steps of smaller fragments without spin. Its barriers differed from our DFT code's by a mean 0.004 eV (0.6% of their mean size), and by at most 0.03."], "outcome": "The top is a saddle that was converged on DFT's forces, with a negative curvature along its mode. DFT relaxations from its two sides gave the structures before and after it. Those could stop at 0.05 eV/Å, so either may be a shelf and no true minimum.", "top_above_the_reactants_eV": {"rev-vdW-DF2": 1.0, "r²SCAN+rVV10": 1.17, "optB88-vdW": 0.93, "RPBE": 0.28, "range": "0.89 eV, 105% of their mean size (0.24 eV without RPBE)"}, "reaction_energy_eV": {"rev-vdW-DF2": -0.1, "r²SCAN+rVV10": 0.0, "optB88-vdW": -0.23, "RPBE": -0.94, "range": "0.94 eV, 296% of their mean size (0.23 eV without RPBE)", "signs": "too near zero to tell"}, "rates": {"about": "By transition-state theory, at kT/h over the highest in free energy of the top and the two sides, with no tunnelling, diffusion or count of equivalent paths. Where two fragments meet, a constant is per site, and is to be multiplied by both coverages. The adsorbate's atoms vibrate harmonically on a rigid slab, with imaginary modes and those under 50 cm⁻¹ raised to that, which understates the entropy of what is loosely bound.", "°C": [200, 300, 400], "forward": {"rev-vdW-DF2_zero_point_change_to_the_top_eV": -0.12, "rev-vdW-DF2_prefactor_over_the_top_at_300_°C_per_s": "2.2e+14", "log10_rate_constant_per_s": {"rev-vdW-DF2": [4.9, 6.7, 7.9], "r²SCAN+rVV10": [3.1, 5.2, 6.6], "optB88-vdW": [5.7, 7.3, 8.4], "RPBE": [12.5, 12.9, 13.1], "range": [9.4, 7.7, 6.5], "range_without_RPBE": [2.6, 2.1, 1.8]}}, "backward": {"rev-vdW-DF2_zero_point_change_to_the_top_eV": -0.06, "rev-vdW-DF2_prefactor_over_the_top_at_300_°C_per_s": "7.6e+11", "log10_rate_constant_per_s": {"rev-vdW-DF2": [0.8, 2.8, 4.1], "r²SCAN+rVV10": [0.0, 2.1, 3.6], "optB88-vdW": [0.1, 2.2, 3.7], "RPBE": [-0.6, 1.6, 3.0], "range": [1.4, 1.2, 1.1], "range_without_RPBE": [0.8, 0.7, 0.5]}}}, "in_rev-vdW-DF2": {"apart": {"cyclo[CH2CHCHCHCHCH]*": "C to 1 Ti (×3); C to 1 Si (×2)", "C6H6*": "no bond to the slab", "H*": "H to 1 Si"}, "along_the_path": {"before": {"eV_against_the_top_on_the_structures_mesh": -0.33, "parting_C7–H8_Å": 1.12, "bonded": "C to 1 Si"}, "top": {"eV_against_the_top_on_the_structures_mesh": 0.0, "parting_C7–H8_Å": 1.27, "bonded": "H to 1 Si"}, "after": {"eV_against_the_top_on_the_structures_mesh": -1.07, "parting_C7–H8_Å": 3.32, "bonded": "H to 1 Si"}}, "at_the_top": {"bonds_to_the_slab_Å": {"H8–Si(s)": [1.9]}, "own_bonds_Å": {"C1–C3": 1.41, "C3–C5": 1.38, "C5–C7": 1.46, "C7–H8": 1.27, "C7–C10": 1.46, "C1–C12": 1.42, "C10–C12": 1.38}, "bader_charge_e": 0.04, "bader_charges_e": {"C1": -0.07, "C3": -0.01, "C5": -0.05, "C7": -0.04, "C10": -0.03, "C12": -0.01}, "work_function_eV": {"clean": 4.95, "with_it": 4.32}, "largest_move_of_a_slab_atom_Å": 0.09, "wavenumbers_cm-1": "235i 43 70 96 113 152 234 390 407 553 586 664 703 758 791 892 931 944 954 972 989 990 1043 1121 1145 1172 1323 1336 1342 1432 1441 1489 1586 2973 3073 3076 3087 3094 3100", "structure_Å": "C1 0.00 0.00 2.75; H2 0.08 -1.08 2.90; C3 -1.27 0.62 2.81; H4 -2.16 0.00 2.90; C5 -1.39 1.99 2.75; H6 -2.37 2.46 2.85; C7 -0.21 2.84 2.61; H8 -0.25 3.35 1.44; H9 -0.28 3.81 3.12; C10 1.08 2.18 2.71; H11 1.98 2.79 2.73; C12 1.16 0.80 2.74; H13 2.15 0.33 2.78; Si(s) -0.44 3.97 -0.35"}}, "doubts": ["Some of these results are doubtful; see the notes after them."], "notes_on_the_results": {"doubts": ["cyclo[CH2CHCHCHCHCH]* moves an atom of the slab by 1.41 Å, so it doesn't simply lie on the face as that was cut."]}, "run_times": ["a search for a fragment's poses with the learned potential PET-MAD (103 atoms): 650 s on 16 vCPUs (AMD EPYC).", "a search for a step's saddles with the learned potential PET-MAD (103 atoms): 2,184 s on 16 vCPUs (Intel Xeon).", "rev-vdW-DF2 search for a saddle and its ends in our DFT code, with the learned potential PET-MAD choosing the steps, 2 runs (103 atoms): 803 to 1,395 s each on 16 vCPUs (AMD EPYC, Intel Xeon).", "rev-vdW-DF2 relaxation of a slab in our DFT code (90 atoms): 52 s on 16 vCPUs (Intel Xeon).", "rev-vdW-DF2 single point on a slab in our DFT code, with a search for lower electronic states, 3 runs (90 to 103 atoms): 31 to 587 s each on 16 vCPUs (AMD EPYC, Intel Xeon).", "r²SCAN+rVV10 single point on a slab in our DFT code, with a search for lower electronic states, 2 runs (90 to 103 atoms): 119 to 317 s each on 16 vCPUs (AMD EPYC, Intel Xeon).", "optB88-vdW single point on a slab in our DFT code, with a search for lower electronic states, 2 runs (90 to 103 atoms): 33 to 90 s each on 16 vCPUs (AMD EPYC).", "RPBE single point on a slab in our DFT code, with a search for lower electronic states, 2 runs (90 to 103 atoms): 42 to 44 s each on 16 vCPUs (AMD EPYC).", "searches for saddles and their ends with a learned potential, and not DFT (103 atoms): 13 s on one shared H100.", "rev-vdW-DF2 force constants of an adsorbate by finite differences in our DFT code, 3 runs (103 atoms): 318 to 1,700 s each on 16 vCPUs (AMD EPYC, Intel Xeon)."]}